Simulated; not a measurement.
{"formula": "MgSiAs2", "space_group": "I-42d", "property": "point defect", "of": {"defect": "O on As's site"}, "method": {"name": "r²SCAN supercell at one k-point, searched from several starting structures in PBEsol, corrected for its size, and set against HSE06's band edges", "program": "VASP 6.6.1, with our DFT code for the band edges and the permittivity, and pydefect 0.10.1 for the correction", "known_error": "Twenty donors' levels were 0.15 eV from measured ones on average, but the seven deeper than 0.1 eV were 0.4 off and the worst 1.4; formation energies were 0.5 eV off for Schottky and Frenkel pairs, nearly all in halides, and a like calculation of neutral oxygen vacancies was 0.8 eV off."}, "notes": ["Charges from +1 to −3 were calculated, in a supercell of 48 atoms whose images lie 10.8 Å apart. There, at one k-point, VASP relaxed 17 defect structures with PBEsol, and then, with r²SCAN, the best at each charge that the defect held. A relaxation stops, often at its first step in the second functional, once it is predicted to gain under 4 meV more in the first or 8 meV in the second, and that gain is counted. One that runs out of steps may have up to 50 meV left. The size correction (after Kumagai and Oba) uses a static permittivity of 10.7 to 11.0 by axis.", "O₂ is taken as no richer than at 1000 K and 1 bar, and all else is at 0 K.", "The remaining notes are on the crystal's structure and ground state.", "The gap in r²SCAN is typically 20 to 30% too narrow, by our tests."], "caution": "Some of these results are doubtful; see the notes after them.", "values": {"host_band_gap_eV": 1.81, "stable_charges": [1, 0, -1], "transition_levels": [{"charges": "+1/0", "above_valence_band_eV": 0.38, "below_conduction_band_eV": 1.43}, {"charges": "0/-1", "above_valence_band_eV": 1.08, "below_conduction_band_eV": 0.72}], "formation_energy_with_fermi_level_at_valence_band_top_eV": {"+1": 1.92, "0": 2.29, "-1": 3.37, "-2": 5.86}, "formation_energy_with_fermi_level_in_mid_gap_eV": 2.29, "growth_for_these_energies": {"favours_the_defect": "most", "chemical_potentials_from_elements_at_0_K_eV": {"O": -4.79, "As": -0.25}, "in_equilibrium_with": ["elemental Si", "solid Mg₂SiO₄ from the Materials Project"]}, "unpaired_electrons": {"+1": 0, "0": 1, "-1": 0}, "capture_of_a_carrier": {"charge_before": -1, "captures": "hole", "zero_phonon_line_eV": 1.08, "relaxation_energy_eV": 0.58, "mean_phonon_energy_meV": 25, "huang_rhys_factor": 23.6, "classical_barrier_to_nonradiative_capture_eV": 0.11, "emission_peak_if_radiative_eV": 0.5, "emission_width_at_300_K_eV": 0.42}}, "structure": {"cell": {"a": 5.917, "c": 10.686}, "sites": [["Mg", "4a", 0, 0, 0], ["Si", "4b", 0, 0, 0.5], ["As", "8d", 0.2865, 0.25, 0.125]], "relaxed_in": "r²SCAN", "starting_structure": "a calculated one from the Materials Project"}, "ground_state": {"method": "r²SCAN", "program": "our DFT code", "energy_above_hull_meV_per_atom": 0, "magnetic_order": "none"}, "notes_on_the_results": {"notes": ["Aligned by the mean electrostatic potential, HSE06's valence-band top lies 0.22 eV below r²SCAN's, and its conduction-band bottom 0.07 eV above r²SCAN's, whose gap is 1.52 eV with the supercell's settings. Unless it is said below, a deep level stays put while those edges move, so its depth changes by that edge's shift.", "At a charge of +1, it has 2 Si at 1.73 Å, where As had 2 Si at 2.36 Å and 2 Mg at 2.62 Å, and lies 0.7 Å off the site. At a charge of 0, with one unpaired electron and 50% of the atoms' spin on one Si, it has 1 Si at 1.68 Å and 2 Mg at 2.04 to 2.06 Å, where As had 2 Si at 2.36 Å and 2 Mg at 2.62 Å, and lies 0.8 Å off the site. At a charge of −1, it has 1 Si at 1.66 Å and 2 Mg at 2.02 Å, where As had 2 Si at 2.36 Å and 2 Mg at 2.62 Å, and lies 1.0 Å off the site, and one Mg atom has moved 0.9 Å towards the defect's site.", "At a charge of −1 the defect can capture a hole from the valence-band top, which frees 1.08 eV. The atoms then move, by 4.6 amu^½ Å in mass-weighted distance, and give 0.58 eV to phonons, so the emission peaks at 0.50 eV. Of that relaxation, 0.04 eV is the correction for the cell's size, mostly for the ions' polarisation beyond it. The motion and its forces are only those within the cell. By the forces that set off that motion, the phonons' mean energy is 25 meV, and so the Huang–Rhys factor is 24. That makes the band 0.28 eV wide at half its height in the cold, and 0.42 eV at 300 K. The two states' parabolas cross 0.11 eV up, which is the classical barrier to capture without light. Any error in HSE06's gap passes into these energies. Stiff modes rule the phonons' mean energy, so the Huang–Rhys factor is a lower bound. In our tests in GaN, this method's emission peaks were 0.15 to 0.9 eV too low.", "With the Fermi level at the valence-band top, the formation energy is 8.31 eV at a charge of −3. By these runs that charge is never stable, and in a larger cell the defect may not keep it.", "At a charge of −2, where it isn't stable, the last carriers may be the band's own, which only so small a cell holds near the defect. Only the nearest neighbours are listed, so longer bonds may be left out."]}, "run_times": {"this_property": ["Our DFT code, r²SCAN single point (8 atoms, 75 k-points): 7 s on 4 vCPUs (Intel Xeon).", "Our DFT code, HSE06 single point with band energies (8 atoms, 75 k-points, bands at 3 k-points): 53 s on 16 vCPUs (Intel Xeon).", "Our DFT code, r²SCAN single point with band energies (8 atoms, 5×5×5 k-mesh, bands at 4 k-points): 11 s on 4 vCPUs (Intel Xeon).", "Our DFT code, r²SCAN DFPT Γ-point phonons, permittivity and Born charges with their ground state (8 atoms, 75 k-points, 144-point k-mesh for the field's response in a reduced basis): 3.8 min on 16 vCPUs (Intel Xeon).", "pydefect, finite-size charge corrections, 19 runs: 2 to 4 s each on 4 vCPUs, summing to 50 s.", "Its runs, timed or not, include those on the perfect crystal, and any on an element, but not those behind its hull of competing phases."]}}